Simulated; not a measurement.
{"formula": "Ca2ZnBiAs", "space_group": "P2_1/m", "property": "band gap under pressure", "method": {"name": "r²SCAN+rVV10, from cells of slightly less and more volume with the shape and atoms relaxed, at 0 K", "program": "dft", "known_error": "In our tests of r²SCAN on nine mostly stiff crystals without moments, the gap's dE/d ln V was on average 1.0 eV from the measured one and its dE/dP 7 meV per GPa, though a soft crystal's error per GPa can be many times that."}, "notes": ["The slopes leave out spin–orbit coupling, which can change them.", "The remaining notes are on the crystal's structure and ground state.", "Without spin–orbit coupling, the gap in r²SCAN+rVV10 of a compound of Pb, Bi or Po can be far wider than the real one, as it is in PbTe and Bi₂Te₃.", "With spin–orbit coupling a gap in r²SCAN+rVV10 is usually too narrow, so it needn't be nearer the real one than the gap without."], "structure": {"cell": {"a": 7.471, "b": 4.366, "c": 8.913, "beta": 105.8}, "sites": [["Ca", "2e", 0.1857, 0.25, 0.3964], ["Ca", "2e", 0.2244, 0.25, 0.9764], ["Zn", "2e", 0.511, 0.25, 0.7321], ["Bi", "2e", 0.7073, 0.25, 0.302], ["As", "2e", 0.8354, 0.25, 0.8213]], "relaxed_in": "r²SCAN+rVV10", "starting_structure": "a calculated one from the Alexandria database"}, "values": {"gap_slope_with_pressure_meV_per_GPa": -45.8, "gap_slope_with_log_volume_eV": 1.49, "least_direct_gap_slope_with_log_volume_eV": -1.89, "hydrostatic_bulk_modulus_GPa": 32.6}, "ground_state": {"method": "r²SCAN+rVV10", "program": "dft", "energy_above_hull_meV_per_atom": 63, "band_gap_eV": 0.47, "band_gap_with_spin_orbit_eV": 0.33, "magnetic_order": "none"}, "notes_on_the_results": {"notes": ["With 2% less and more volume (steps of 0.02 in ln V), and the shape and atoms relaxed, the pressure changes by +0.66 and −0.64 GPa, which is a bulk modulus of 32.6 GPa. Each 1% of volume changes a by 0.52%, b by 0.12% and c by 0.50%, and the angles too.", "The r²SCAN+rVV10 gap changes by −30 meV when squeezed and by +29 meV when stretched, so dE/d ln V is 1.49 eV and dE/dP is −45.8 meV per GPa.", "The least direct gap changes by +37 meV when squeezed and by −38 meV when stretched, so its dE/d ln V is −1.89 eV and its dE/dP is 58.2 meV per GPa."]}, "run_times": {"this_property": ["r²SCAN+rVV10 relaxation in a fixed cell, 9 runs (10 atoms, 140 k-points): from 13 s (2 steps) to 20 s (4 steps) on 16 vCPUs (AMD EPYC), summing to 2.7 min.", "r²SCAN+rVV10 single point with band energies, 3 runs (10 atoms, 80 k-points, bands at 63 k-points): 10 to 11 s each on 16 vCPUs (AMD EPYC), summing to 31 s.", "Together these used 51 vCPU-minutes."]}}